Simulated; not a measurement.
{"formula": "Ag2HfS3", "space_group": "Cmce", "property": "infrared spectrum", "method": {"name": "r²SCAN, from the harmonic vibrations at Γ and the Born charges", "program": "dft", "known_error": "In our tests of r²SCAN on 200 measured infrared and Raman lines of 41 crystals, half of the frequencies were within 1.6% and nine in ten within 7%, soft ones worst, but no intensity was compared with a measurement."}, "notes": ["By symmetry, the optical modes are 9Ag + 9B1g + 8B2g + 10B3g, seen in Raman spectra alone; 10B1u + 9B2u + 7B3u, seen in infrared spectra alone; and 7Au, seen in neither.", "Only a few kinds of bond are examined in naming a mode's motion, so it may also stretch others.", "The lines are at their harmonic, transverse frequencies. Stability away from Γ wasn't calculated. Intensities are areas, averaged over directions and for a mole of the formula as it's written. A relative one has the largest as 100, and is null where symmetry forbids the line. Brackets give the direction of the field that is absorbed. Only the main shares of the kinetic energy are given.", "The values leave out spin–orbit coupling.", "The remaining notes are on the crystal's structure and ground state.", "r²SCAN puts Cu's and Ag's filled d levels too high, so such a compound's gap is typically 0.6 to 1.1 eV too narrow, and can close."], "caution": "Some of these results are doubtful; see the notes after them.", "values": {"infrared_active_lines": 26, "strongest_line_cm-1": 190, "its_intensity_km_per_mol": 825, "total_intensity_km_per_mol": 3021, "highest_polar_longitudinal_frequency_cm-1": 340, "lines": [{"frequency_cm-1": 7, "symmetry": "B2g", "relative_intensity": null, "raman_active": true, "kinetic_energy": "Ag 79%"}, {"frequency_cm-1": 25, "symmetry": "B1u (∥ c)", "relative_intensity": 0, "raman_active": false, "kinetic_energy": "Hf 41%, Ag 40%, S 19%"}, {"frequency_cm-1": 29, "symmetry": "Au", "relative_intensity": null, "raman_active": false, "kinetic_energy": "Ag 56%, Hf 24%, S 20%"}, {"frequency_cm-1": 34, "symmetry": "B1g", "relative_intensity": null, "raman_active": true, "kinetic_energy": "Ag 84%"}, {"frequency_cm-1": 41, "symmetry": "B1g", "relative_intensity": null, "raman_active": true, "kinetic_energy": "Ag 80%"}, {"frequency_cm-1": 45, "symmetry": "Au", "relative_intensity": null, "raman_active": false, "kinetic_energy": "Hf 48%, Ag 44%"}, {"frequency_cm-1": 46, "symmetry": "B3u (∥ a)", "relative_intensity": 0, "raman_active": false, "kinetic_energy": "Ag 64%, Hf 31%"}, {"frequency_cm-1": 48, "symmetry": "B3g", "relative_intensity": null, "raman_active": true, "kinetic_energy": "Ag 94%"}, {"frequency_cm-1": 50, "symmetry": "Ag", "relative_intensity": null, "raman_active": true, "kinetic_energy": "Ag 90%"}, {"frequency_cm-1": 50, "symmetry": "B1u (∥ c)", "relative_intensity": 2, "raman_active": false, "kinetic_energy": "Ag 70%, Hf 20%"}, {"frequency_cm-1": 51, "symmetry": "B2u (∥ b)", "relative_intensity": 0, "raman_active": false, "kinetic_energy": "Ag 93%"}, {"frequency_cm-1": 52, "symmetry": "Ag", "relative_intensity": null, "raman_active": true, "kinetic_energy": "Ag 94%"}, {"frequency_cm-1": 55, "symmetry": "B2g", "relative_intensity": null, "raman_active": true, "kinetic_energy": "Hf 94%"}, {"frequency_cm-1": 56, "symmetry": "B1g", "relative_intensity": null, "raman_active": true, "kinetic_energy": "Hf 88%"}, {"frequency_cm-1": 57, "symmetry": "B3g", "relative_intensity": null, "raman_active": true, "kinetic_energy": "Ag 96%"}, {"frequency_cm-1": 57, "symmetry": "B1u (∥ c)", "relative_intensity": 0, "raman_active": false, "kinetic_energy": "Ag 95%"}, {"frequency_cm-1": 64, "symmetry": "B2u (∥ b)", "relative_intensity": 0, "raman_active": false, "kinetic_energy": "Ag 87%"}, {"frequency_cm-1": 66, "symmetry": "Ag", "relative_intensity": null, "raman_active": true, "kinetic_energy": "Ag 88%"}, {"frequency_cm-1": 72, "symmetry": "B3u (∥ a)", "relative_intensity": 1, "raman_active": false, "kinetic_energy": "Ag 87%"}, {"frequency_cm-1": 73, "symmetry": "B3g", "relative_intensity": null, "raman_active": true, "kinetic_energy": "Ag 77%, Hf 18%"}, {"frequency_cm-1": 74, "symmetry": "B2g", "relative_intensity": null, "raman_active": true, "kinetic_energy": "Ag 74%, Hf 22%"}, {"frequency_cm-1": 77, "symmetry": "B1g", "relative_intensity": null, "raman_active": true, "kinetic_energy": "Ag 64%, Hf 32%"}, {"frequency_cm-1": 78, "symmetry": "B3g", "relative_intensity": null, "raman_active": true, "kinetic_energy": "Ag 89%"}, {"frequency_cm-1": 85, "symmetry": "B2u (∥ b)", "relative_intensity": 0, "raman_active": false, "kinetic_energy": "Ag 47%, Hf 46%"}, {"frequency_cm-1": 93, "symmetry": "Au", "relative_intensity": null, "raman_active": false, "kinetic_energy": "Ag 86%"}, {"frequency_cm-1": 93, "symmetry": "B1u (∥ c)", "relative_intensity": 0, "raman_active": false, "kinetic_energy": "Ag 77%, Hf 19%"}, {"frequency_cm-1": 97, "symmetry": "B3u (∥ a)", "relative_intensity": 0, "raman_active": false, "kinetic_energy": "Ag 90%"}, {"frequency_cm-1": 97, "symmetry": "B2u (∥ b)", "relative_intensity": 0, "raman_active": false, "kinetic_energy": "Hf 73%"}, {"frequency_cm-1": 110, "symmetry": "B1u (∥ c)", "relative_intensity": 1, "raman_active": false, "kinetic_energy": "Ag 52%, Hf 38%"}, {"frequency_cm-1": 119, "symmetry": "B1g", "relative_intensity": null, "raman_active": true, "kinetic_energy": "Hf 63%, Ag 36%"}, {"frequency_cm-1": 121, "symmetry": "B2g", "relative_intensity": null, "raman_active": true, "kinetic_energy": "Hf 69%, Ag 28%"}, {"frequency_cm-1": 122, "symmetry": "Ag", "relative_intensity": null, "raman_active": true, "kinetic_energy": "Hf 83%"}, {"frequency_cm-1": 126, "symmetry": "B3g", "relative_intensity": null, "raman_active": true, "kinetic_energy": "Hf 72%, Ag 23%"}, {"frequency_cm-1": 157, "symmetry": "B1g", "relative_intensity": null, "raman_active": true, "kinetic_energy": "S 71%, Ag 27%", "motion": "stretches Ag–S"}, {"frequency_cm-1": 173, "symmetry": "B3u (∥ a)", "relative_intensity": 72, "raman_active": false, "kinetic_energy": "S 75%, Hf 16%", "motion": "stretches Hf–S and Ag–S"}, {"frequency_cm-1": 179, "symmetry": "B1u (∥ c)", "relative_intensity": 8, "raman_active": false, "kinetic_energy": "S 81%, Hf 17%", "motion": "stretches Ag–S and Hf–S"}, {"frequency_cm-1": 185, "symmetry": "B3g", "relative_intensity": null, "raman_active": true, "kinetic_energy": "S 93%", "motion": "stretches Ag–S"}, {"frequency_cm-1": 188, "symmetry": "Au", "relative_intensity": null, "raman_active": false, "kinetic_energy": "S 77%, Hf 16%", "motion": "stretches Hf–S"}, {"frequency_cm-1": 190, "symmetry": "B2u (∥ b)", "relative_intensity": 100, "raman_active": false, "kinetic_energy": "S 79%", "motion": "stretches Ag–S and Hf–S"}, {"frequency_cm-1": 196, "symmetry": "Ag", "relative_intensity": null, "raman_active": true, "kinetic_energy": "S 85%", "motion": "stretches Ag–S"}, {"frequency_cm-1": 197, "symmetry": "B2g", "relative_intensity": null, "raman_active": true, "kinetic_energy": "S 84%, Ag 16%", "motion": "stretches Ag–S"}, {"frequency_cm-1": 205, "symmetry": "B1u (∥ c)", "relative_intensity": 31, "raman_active": false, "kinetic_energy": "S 79%", "motion": "stretches Ag–S"}, {"frequency_cm-1": 215, "symmetry": "B2u (∥ b)", "relative_intensity": 11, "raman_active": false, "kinetic_energy": "S 95%", "motion": "stretches Ag–S"}, {"frequency_cm-1": 220, "symmetry": "B3u (∥ a)", "relative_intensity": 41, "raman_active": false, "kinetic_energy": "S 92%", "motion": "stretches Hf–S and Ag–S"}, {"frequency_cm-1": 226, "symmetry": "B3g", "relative_intensity": null, "raman_active": true, "kinetic_energy": "S 87%", "motion": "stretches Ag–S"}, {"frequency_cm-1": 227, "symmetry": "Ag", "relative_intensity": null, "raman_active": true, "kinetic_energy": "S 97%", "motion": "stretches Ag–S"}, {"frequency_cm-1": 230, "symmetry": "B2u (∥ b)", "relative_intensity": 30, "raman_active": false, "kinetic_energy": "S 95%", "motion": "stretches Ag–S and Hf–S"}, {"frequency_cm-1": 230, "symmetry": "B1u (∥ c)", "relative_intensity": 0, "raman_active": false, "kinetic_energy": "S 93%", "motion": "stretches Ag–S and Hf–S"}, {"frequency_cm-1": 244, "symmetry": "B1g", "relative_intensity": null, "raman_active": true, "kinetic_energy": "S 98%", "motion": "stretches Hf–S"}, {"frequency_cm-1": 245, "symmetry": "B2g", "relative_intensity": null, "raman_active": true, "kinetic_energy": "S 98%", "motion": "stretches Hf–S"}, {"frequency_cm-1": 248, "symmetry": "Au", "relative_intensity": null, "raman_active": false, "kinetic_energy": "S 93%", "motion": "stretches Ag–S"}, {"frequency_cm-1": 259, "symmetry": "B1u (∥ c)", "relative_intensity": 60, "raman_active": false, "kinetic_energy": "S 84%, Hf 15%", "motion": "stretches Hf–S and Ag–S"}, {"frequency_cm-1": 267, "symmetry": "B3g", "relative_intensity": null, "raman_active": true, "kinetic_energy": "S 99%", "motion": "stretches Hf–S and Ag–S"}, {"frequency_cm-1": 267, "symmetry": "Au", "relative_intensity": null, "raman_active": false, "kinetic_energy": "S 98%", "motion": "stretches Ag–S and Hf–S"}, {"frequency_cm-1": 268, "symmetry": "B2u (∥ b)", "relative_intensity": 2, "raman_active": false, "kinetic_energy": "S 98%", "motion": "stretches Hf–S and Ag–S"}, {"frequency_cm-1": 270, "symmetry": "Ag", "relative_intensity": null, "raman_active": true, "kinetic_energy": "S 99%", "motion": "stretches Hf–S and Ag–S"}, {"frequency_cm-1": 274, "symmetry": "B2g", "relative_intensity": null, "raman_active": true, "kinetic_energy": "S 97%", "motion": "stretches Hf–S"}, {"frequency_cm-1": 277, "symmetry": "B1g", "relative_intensity": null, "raman_active": true, "kinetic_energy": "S 95%", "motion": "stretches Hf–S"}, {"frequency_cm-1": 277, "symmetry": "B3u (∥ a)", "relative_intensity": 0, "raman_active": false, "kinetic_energy": "S 98%", "motion": "stretches Ag–S and Hf–S"}, {"frequency_cm-1": 286, "symmetry": "B1u (∥ c)", "relative_intensity": 3, "raman_active": false, "kinetic_energy": "S 97%", "motion": "stretches Ag–S and Hf–S"}, {"frequency_cm-1": 295, "symmetry": "Ag", "relative_intensity": null, "raman_active": true, "kinetic_energy": "S 95%", "motion": "stretches Hf–S and Ag–S"}, {"frequency_cm-1": 305, "symmetry": "B1g", "relative_intensity": null, "raman_active": true, "kinetic_energy": "S 95%", "motion": "stretches Ag–S and Hf–S"}, {"frequency_cm-1": 308, "symmetry": "B3g", "relative_intensity": null, "raman_active": true, "kinetic_energy": "S 94%", "motion": "stretches Hf–S and Ag–S"}, {"frequency_cm-1": 310, "symmetry": "B2g", "relative_intensity": null, "raman_active": true, "kinetic_energy": "S 95%", "motion": "stretches Ag–S and Hf–S"}, {"frequency_cm-1": 323, "symmetry": "B2u (∥ b)", "relative_intensity": 0, "raman_active": false, "kinetic_energy": "S 83%, Hf 17%", "motion": "stretches Hf–S and Ag–S"}, {"frequency_cm-1": 328, "symmetry": "B3g", "relative_intensity": null, "raman_active": true, "kinetic_energy": "S 99%", "motion": "stretches Ag–S and Hf–S"}, {"frequency_cm-1": 339, "symmetry": "Ag", "relative_intensity": null, "raman_active": true, "kinetic_energy": "S 100%", "motion": "stretches Ag–S and Hf–S"}, {"frequency_cm-1": 339, "symmetry": "B3u (∥ a)", "relative_intensity": 0, "raman_active": false, "kinetic_energy": "S 99%", "motion": "stretches Hf–S and Ag–S"}, {"frequency_cm-1": 340, "symmetry": "Au", "relative_intensity": null, "raman_active": false, "kinetic_energy": "S 100%", "motion": "stretches Hf–S"}]}, "structure": {"cell": {"a": 11.469, "b": 6.66, "c": 12.773}, "sites": [["Ag", "8e", 0.25, 0.1003, 0.25], ["Ag", "8f", 0, 0.0245, 0.1842], ["Hf", "8d", 0.337, 0, 0], ["S", "8f", 0, 0.1137, 0.623], ["S", "16g", 0.174, 0.1727, 0.8962]], "relaxed_in": "r²SCAN", "starting_structure": "a measured one from the Crystallography Open Database"}, "ground_state": {"method": "r²SCAN", "program": "dft", "energy_above_hull_meV_per_atom": 7, "magnetic_order": "none"}, "notes_on_the_results": {"notes": ["The Born charges, as means over directions and each element's atoms, are 1.18 for Ag, 5.86 for Hf and −2.74 for S. A line's dipole needn't follow from the mean Born charges, since their principal values run from 0.77 to 1.47 for Ag and from −3.97 to −1.30 for S.", "The lowest vibration at Γ, at 7 cm⁻¹, is too near zero to tell whether the crystal would distort."]}, "run_times": {"this_property": ["r²SCAN DFPT Γ-point phonons, permittivity and Born charges with their ground state (24 atoms, 32 k-points, further k-points of its own for the field's response): 2.3 min on 16 vCPUs (AMD EPYC)."]}}